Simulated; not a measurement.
{"layers_of": "EtCp", "formula": "C7H9", "series": "Only the coverage changes.", "abbreviations": {"EtCp": "ethylcyclopentadienyl, C7H9"}, "face": "δ-Ni₂Si(100)", "about": "Part of a network of reactions for the thermal atomic layer deposition of Ni2Si on itself. The slab was cut from the crystal at rev-vdW-DF2's lattice (a = 5.016, b = 3.715, c = 7.040 Å), and is 6.9 Å thick, with its lowest 44% of atoms held and Ni outermost. In rev-vdW-DF2 it had the lowest surface energy, by only 1 to 3%, of 57 endings of 9 low-index faces that aren't polar, each in its smallest cell, at chemical potentials midway between those of the film's equilibria with its two neighbouring solids. In rev-vdW-DF2's tests of this slab with Cl, CO and an adatom, a finer k-mesh than the energies' moved an energy of adsorption by up to 0.007 eV (0.5%), a wider cell (where the site was the same) by 0.009 eV (0.7%), and more held layers by 0.07 eV (5.0%), where the percentages are of those energies' mean size. The film is taken to be this form of the crystal, though it may grow in another, or be amorphous.", "method": "Plane-wave PAW DFT in our DFT code. rev-vdW-DF2 made the structures and vibrations, from starts that learned potentials proposed, and r²SCAN+rVV10, optB88-vdW and RPBE are single points on those structures. optB88-vdW is close kin to rev-vdW-DF2, so their agreement shows little. RPBE has no dispersion, so it binds large fragments too weakly, to the slab and to each other. A star marks what is adsorbed. Energies are electronic, with no zero-point energy unless they say so. PET-MAD ran with D3 dispersion. The slab is Ni72Si36, with its lowest 48 atoms held, in a cell of 1.57 nm² by 27.5 Å, with a dipole correction. Its k-mesh is 2×2 shifted for structures and 2×2 shifted for energies, which are extrapolated from a Gaussian smearing of 0.2 eV. Each energy had a search for lower electronic states. rev-vdW-DF2's also tested for a magnet, and the other methods have spin only where it found one. Each layer is the lowest that was found with every copy whole and touching the slab, and with no atom of the slab over about 1.8 Å from its site. It has to repeat with the cell, so an order that doesn't fit is missed. Copies may not come within bonding distance, of about 1.25 single bonds, except by metal, Si or B atoms, or as bare P. Nothing here tests a layer against breaking up, or against a compound of the film. The cell holds only a few copies, and some counts can't pack evenly in it. So where the binding jumps, and by how much, depends on the cell as well as on the ligand. ", "known_errors": ["Against 9 binding energies of H, O and small molecules on Ru, Rh and Ir, derived from measurements, the mean absolute error was 0.33 eV (29% of the mean size) in rev-vdW-DF2, 0.49 (43%) in r²SCAN+rVV10, 0.33 (29%) in optB88-vdW and 0.29 (25%) in RPBE. In rev-vdW-DF2, all of them were too strong. RPBE's error is mostly that of NH₃ and two alkanes, which it binds too weakly or not at all. In rev-vdW-DF2, 7 differences between them of over 0.2 eV (0.61 on average) were 25% off, and 100% had the right sign. So rev-vdW-DF2 missed our pass mark (0.2 eV and 25%, with differences under 50% off and 85% right in sign). Trends between faces are barely tested. No measured case had a halogen, a precursor or a large ligand, or was on Mo or a compound.", "Against the 7 densest layers seen in vacuum on Ru and Rh, the mean absolute error was 0.10 of a layer (17% of the mean size) in rev-vdW-DF2, 0.14 (23%) in r²SCAN+rVV10, 0.10 (17%) in optB88-vdW and 0.08 (14%) in RPBE. Ours end where one more molecule binds by under 30 kT, partly at assumed temperatures, and Cl's and Br's were 56% and 31% too dense in rev-vdW-DF2, though slow sticking may limit the measured ones. Against 2 measured falls of binding with coverage on Ru, the mean absolute error was 0.18 eV (41% of the mean size) in rev-vdW-DF2, 0.15 (34%) in r²SCAN+rVV10, 0.18 (40%) in optB88-vdW and 0.07 (16%) in RPBE. So rev-vdW-DF2 met our pass mark (20% in the layers, and 0.2 eV and 50% in the falls). No measured case was of a large ligand, or on Mo or a compound.", "For 42 random fragments and faces, a search twice as long from another seed differed by 0.010 eV a copy on average over 216 counts (4% of their mean change with coverage), and 0.24 at worst, where no atom of the slab had moved by over 0.8 Å. Where one had, it was 0.037 eV a copy on average over 69 counts (11% of their mean change with coverage), and 0.23 at worst.", "In 54 random cases with no spin in the narrower cells, VASP's r²SCAN+rVV10 gave the changes in a copy's mean energy with coverage within 0.011 eV of this program's on average (2.4% of their mean size), and 0.05 eV at worst."], "search": "At each count the learned potential PET-MAD began 80 to 112 relaxations, of ordered and random arrangements and of changes to the lowest. Another learned potential also ranked the lowest, with short anneals. DFT relaxed up to 5 of each count, and a lower one may exist.", "reaction": "7 CH4(g) → (EtCp)* + 9.5 H2(g)", "how_to_read": "A further copy's energy is the mean for those added since the row before. Structures have z from the clean slab's highest atom, and leave out H. Distances between copies leave out H.", "clean_face_in_rev-vdW-DF2": {"sides_Å": [[13.18, 0.0], [-5.66, 11.9]], "repeats_of_its_smallest_cell": 6, "work_function_eV": 4.96, "highest_atoms_Å": "Ni 6.89 2.22 -2.36; Ni 10.03 0.23 -2.37; Ni 3.75 4.20 -2.37; Ni 7.51 10.16 -2.36; Ni -2.53 8.17 -2.36; Ni 0.61 6.19 -2.36; Ni 0.63 9.69 -1.86; Ni 3.77 7.70 -1.86; Ni -2.51 11.67 -1.86; Ni 6.91 5.72 -1.86; Ni 10.05 3.74 -1.86; Ni 0.01 1.75 -1.86; Ni 1.92 11.74 -1.32; Ni 5.06 9.75 -1.32; Ni 4.44 1.82 -1.32; Ni 8.20 7.77 -1.32; Ni -1.84 5.79 -1.32; Ni 1.30 3.80 -1.32; Si 8.77 1.71 -0.60; Si 6.25 11.63 -0.61; Si 5.63 3.70 -0.60; Si -3.79 9.65 -0.61; Si -0.65 7.67 -0.60; Si 2.49 5.68 -0.61; Si -0.30 11.70 -0.65; Si 2.84 9.71 -0.65; Si 2.22 1.78 -0.65; Si 5.98 7.73 -0.65; Si 9.12 5.75 -0.65; Si -0.92 3.76 -0.65; Ni -1.53 9.75 -0.70; Ni 1.61 7.76 -0.70; Ni -4.68 11.73 -0.70; Ni 4.75 5.78 -0.70; Ni 7.89 3.80 -0.70; Ni 11.03 1.81 -0.70; Ni 6.54 1.66 0.00; Ni 4.02 11.58 0.00; Ni 3.40 3.64 0.00; Ni 7.16 9.59 0.00; Ni -2.88 7.61 0.00; Ni 0.26 5.63 0.00"}, "layers": [{"copies": 1, "per_nm²": 0.6, "each_further_copy_eV": {"rev-vdW-DF2": 5.37, "r²SCAN+rVV10": 6.09, "optB88-vdW": 5.4, "RPBE": 7.6, "range": "2.23 eV, 36% of their mean size (0.72 eV without RPBE)", "signs": "agree"}, "in_rev-vdW-DF2": {"copies_by_their_bonds": {"C to 1 Ni (×4)": 1}, "bonds_to_the_slab_Å": {"C–Ni": "2.09 to 2.13"}, "mean_bader_charge_e": -0.21, "work_function_eV": 4.46, "largest_move_of_a_slab_atom_Å": 0.38, "structure_Å": "C 11.87 2.33 2.91; C 12.72 1.12 2.55; C 11.95 -0.12 2.23; C 10.53 -0.24 2.09; C 10.20 -1.60 1.81; C 11.48 -2.36 1.81; C 12.52 -1.43 2.08"}}, {"copies": 2, "per_nm²": 1.3, "each_further_copy_eV": {"rev-vdW-DF2": 5.44, "r²SCAN+rVV10": 6.15, "optB88-vdW": 5.46, "RPBE": 7.76, "range": "2.32 eV, 37% of their mean size (0.71 eV without RPBE)", "signs": "agree"}, "mean_of_all_copies_eV": {"rev-vdW-DF2": 5.41, "r²SCAN+rVV10": 6.12, "optB88-vdW": 5.43, "RPBE": 7.68}, "in_rev-vdW-DF2": {"copies_by_their_bonds": {"C to 1 Ni (×4)": 2}, "bonds_to_the_slab_Å": {"C–Ni": "2.08 to 2.15"}, "to_the_nearest_other_copy_Å": "4.12", "mean_bader_charge_e": -0.26, "work_function_eV": 4.13, "largest_move_of_a_slab_atom_Å": 0.38, "structure_Å": "C 11.88 2.35 2.92; C 12.72 1.13 2.56; C 11.95 -0.10 2.24; C 10.53 -0.21 2.10; C 10.20 -1.58 1.81; C 11.47 -2.35 1.82; C 12.52 -1.41 2.10; C 4.39 -0.84 2.98; C 3.59 0.35 2.46; C 4.37 1.59 2.21; C 3.80 2.91 2.08; C 4.86 3.83 1.79; C 6.13 3.06 1.78; C 5.79 1.69 2.07"}}, {"copies": 3, "per_nm²": 1.9, "each_further_copy_eV": {"rev-vdW-DF2": 5.58, "r²SCAN+rVV10": 6.28, "optB88-vdW": 5.61, "RPBE": 7.87, "range": "2.29 eV, 36% of their mean size (0.70 eV without RPBE)", "signs": "agree"}, "mean_of_all_copies_eV": {"rev-vdW-DF2": 5.47, "r²SCAN+rVV10": 6.17, "optB88-vdW": 5.49, "RPBE": 7.74}, "in_rev-vdW-DF2": {"copies_by_their_bonds": {"C to 1 Ni (×4)": 3}, "bonds_to_the_slab_Å": {"C–Ni": "2.09 to 2.15"}, "to_the_nearest_other_copy_Å": "3.82 to 3.84", "mean_bader_charge_e": -0.3, "work_function_eV": 3.83, "largest_move_of_a_slab_atom_Å": 0.36, "structure_Å": "C 8.13 5.40 3.35; C 7.37 6.46 2.57; C 8.15 7.69 2.26; C 7.60 9.00 2.09; C 8.66 9.90 1.75; C 9.92 9.11 1.75; C 9.57 7.77 2.10; C 1.74 9.33 3.38; C 1.01 10.38 2.54; C 1.81 11.60 2.24; C 1.27 12.91 2.08; C 2.34 13.81 1.75; C 3.59 13.01 1.75; C 3.23 11.67 2.09; C -0.81 2.67 3.35; C 0.48 2.44 2.56; C 1.25 3.67 2.25; C 2.67 3.74 2.09; C 3.03 5.09 1.75; C 1.78 5.88 1.75; C 0.71 4.99 2.09"}}, {"copies": 4, "per_nm²": 2.5, "each_further_copy_eV": {"rev-vdW-DF2": 6.34, "r²SCAN+rVV10": 7.23, "optB88-vdW": 6.13, "RPBE": 9.06, "range": "2.93 eV, 41% of their mean size (1.10 eV without RPBE)", "signs": "agree"}, "mean_of_all_copies_eV": {"rev-vdW-DF2": 5.68, "r²SCAN+rVV10": 6.44, "optB88-vdW": 5.65, "RPBE": 8.07}, "in_rev-vdW-DF2": {"copies_by_their_bonds": {"C to 1 Ni (×3)": 2, "C to 1 Ni (×4)": 2}, "bonds_to_the_slab_Å": {"C–Ni": "2.08 to 2.18"}, "to_the_nearest_other_copy_Å": "3.56", "mean_bader_charge_e": -0.32, "work_function_eV": 4.04, "largest_move_of_a_slab_atom_Å": 0.39, "structure_Å": "C 7.40 6.18 3.98; C 6.89 5.83 2.58; C 6.95 4.36 2.31; C 8.10 3.67 1.76; C 7.80 2.24 1.82; C 6.47 2.09 2.29; C 5.98 3.41 2.60; C -2.04 12.14 3.98; C -2.54 11.78 2.57; C -2.48 10.31 2.31; C -1.32 9.63 1.76; C -1.62 8.19 1.82; C -2.95 8.04 2.29; C -3.45 9.36 2.60; C -1.09 2.98 3.35; C 0.21 2.59 2.63; C 1.05 3.75 2.24; C 2.47 3.73 2.06; C 2.91 5.05 1.71; C 1.70 5.91 1.68; C 0.58 5.08 2.04; C 2.67 8.93 3.34; C 3.97 8.54 2.63; C 4.81 9.70 2.24; C 6.23 9.68 2.06; C 6.67 11.00 1.71; C 5.46 11.86 1.68; C 4.34 11.03 2.04"}}, {"copies": 5, "per_nm²": 3.2, "each_further_copy_eV": {"rev-vdW-DF2": 8.19, "r²SCAN+rVV10": 9.05, "optB88-vdW": 7.92, "RPBE": 10.25, "range": "2.33 eV, 26% of their mean size (1.13 eV without RPBE)", "signs": "agree"}, "mean_of_all_copies_eV": {"rev-vdW-DF2": 6.19, "r²SCAN+rVV10": 6.96, "optB88-vdW": 6.1, "RPBE": 8.51}, "in_rev-vdW-DF2": {"copies_by_their_bonds": {"C to 1 Ni": 1, "C to 1 Ni (×2)": 1, "C to 1 Ni (×4)": 1, "C to 1 Ni; C to 1 Ni and 1 Si; C to 1 Si": 1, "C to 1 Ni; C to 1 Ni and 1 Si (×2)": 1}, "bonds_to_the_slab_Å": {"C–Ni": "2.02 to 2.36", "C–Si": "2.17 to 2.34"}, "to_the_nearest_other_copy_Å": "3.09 to 3.46", "mean_bader_charge_e": -0.35, "work_function_eV": 4.12, "largest_move_of_a_slab_atom_Å": 0.43, "structure_Å": "C 12.44 1.86 4.80; C 12.04 0.39 4.91; C 11.04 -0.06 3.90; C 10.46 -1.39 3.86; C 9.61 -1.48 2.79; C 9.62 -0.21 2.08; C 10.53 0.65 2.83; C -2.26 11.15 5.01; C -2.86 9.99 4.21; C -3.90 10.42 3.21; C -3.96 11.65 2.56; C -5.14 11.72 1.76; C -5.84 10.44 1.96; C -5.05 9.68 2.85; C 5.11 6.42 2.88; C 3.67 6.76 2.53; C 2.79 5.60 2.20; C 3.20 4.24 2.07; C 2.05 3.44 1.74; C 0.87 4.35 1.76; C 1.37 5.66 2.04; C 0.87 8.98 4.04; C 0.46 9.24 2.59; C 0.21 10.67 2.26; C -0.83 11.13 1.36; C -0.74 12.63 1.39; C 0.36 12.98 2.22; C 0.90 11.77 2.77; C 10.90 5.86 5.12; C 11.51 5.60 3.73; C 10.46 5.66 2.66; C 9.74 4.60 2.14; C 8.64 5.08 1.33; C 8.72 6.57 1.42; C 9.88 6.89 2.18"}}, {"copies": 6, "per_nm²": 3.8, "each_further_copy_eV": {"rev-vdW-DF2": 7.7, "r²SCAN+rVV10": 8.6, "optB88-vdW": 7.43, "RPBE": 10.39, "range": "2.96 eV, 35% of their mean size (1.17 eV without RPBE)", "signs": "agree"}, "mean_of_all_copies_eV": {"rev-vdW-DF2": 6.44, "r²SCAN+rVV10": 7.23, "optB88-vdW": 6.32, "RPBE": 8.82}, "in_rev-vdW-DF2": {"copies_by_their_bonds": {"C to 1 Ni (×2)": 3, "C to 1 Ni; C to 1 Si": 2, "C to 1 Ni (×3)": 1}, "bonds_to_the_slab_Å": {"C–Ni": "2.03 to 2.30", "C–Si": "2.02 to 2.08"}, "to_the_nearest_other_copy_Å": "3.11 to 3.33", "mean_bader_charge_e": -0.35, "work_function_eV": 4.01, "largest_move_of_a_slab_atom_Å": 0.42, "structure_Å": "C 8.57 1.13 5.70; C 9.13 2.17 4.74; C 9.86 1.60 3.56; C 10.61 2.34 2.64; C 11.18 1.46 1.66; C 10.70 0.12 2.00; C 9.92 0.24 3.17; C 0.46 1.06 4.18; C 1.30 1.20 2.90; C 1.46 2.61 2.43; C 0.49 3.59 2.29; C 1.07 4.81 1.81; C 2.53 4.58 1.77; C 2.73 3.21 2.10; C 3.94 6.84 5.02; C 4.41 8.23 4.56; C 5.32 8.20 3.37; C 6.27 9.23 3.05; C 6.99 8.87 1.92; C 6.49 7.54 1.48; C 5.45 7.19 2.43; C -3.15 6.48 4.94; C -3.82 6.82 3.60; C -3.13 7.93 2.89; C -3.35 9.33 3.09; C -2.43 10.05 2.34; C -1.58 9.13 1.62; C -2.05 7.79 1.99; C 0.33 8.76 5.52; C 0.35 9.78 4.38; C 1.17 9.35 3.20; C 1.94 10.16 2.37; C 2.71 9.33 1.44; C 2.24 7.95 1.70; C 1.36 8.00 2.77; C 4.64 1.24 4.60; C 5.19 1.08 3.18; C 6.05 2.21 2.73; C 5.91 3.59 3.04; C 6.98 4.30 2.49; C 7.82 3.41 1.76; C 7.23 2.07 1.94"}}], "denser_layers": "With 7 copies PET-MAD's relaxations left no such layer: two copies came within bonding distance (28 starts); a copy rose out of contact with the slab (3 starts); one of the slab's atoms left its site (1 start). DFT didn't try that count. So the last row is where the search ended, and a real layer may saturate before or after it.", "unevenness": "In rev-vdW-DF2 these counts lie above patches of a thinner and a denser layer: 5 (0.25 eV a cell). Either the copies gather into islands, or the cell or the search missed a lower arrangement.", "whether_the_methods_agree_on_further_copies": {"margin_eV": 0.05, "on_each_member's_sign": {"agree": 6, "disagree": 0}, "on_each_pair's_order": {"agree": 14, "disagree": 1}}, "run_times": ["a search for a fragment's layers with the learned potential PET-MAD (236 atoms): 8,071 s on 16 vCPUs (AMD EPYC).", "anneals by molecular dynamics, and relaxations with a learned potential, and not DFT, 6 runs (124 to 204 atoms): 125 to 141 s each on one shared H100.", "relaxations with a learned potential, and not DFT, 6 runs (124 to 204 atoms): 2 to 5 s each on one shared H100.", "rev-vdW-DF2 relaxation of a slab in our DFT code, 27 runs (108 to 204 atoms): 70 to 1,107 s each on 16 vCPUs (AMD EPYC).", "rev-vdW-DF2 single point on a slab in our DFT code, with a search for lower electronic states, 8 runs (108 to 204 atoms): 66 to 1,113 s each on 16 vCPUs (AMD EPYC).", "r²SCAN+rVV10 single point on a slab in our DFT code, with a search for lower electronic states, 7 runs (108 to 204 atoms): 381 to 523 s each on 16 vCPUs (AMD EPYC).", "optB88-vdW single point on a slab in our DFT code, with a search for lower electronic states, 7 runs (108 to 204 atoms): 70 to 142 s each on 16 vCPUs (AMD EPYC).", "RPBE single point on a slab in our DFT code, with a search for lower electronic states, 7 runs (108 to 204 atoms): 69 to 126 s each on 16 vCPUs (AMD EPYC)."]}